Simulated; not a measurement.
{"molecule": "AgCl(PMe3)", "what": "The cross section and rate for the ionisation of chloro(trimethylphosphine)silver by electrons, with its polarisability, in the gas", "formula": "C3H9AgClP", "ligands": {"PMe3": "trimethylphosphine"}, "about": "Each species is calculated as one molecule in vacuum, in its lowest form found. Molecules are chosen to fill series, and some have never been made.", "series": ["The ions of MCl(PMe3), in the gas", "The ions of AgClL (L neutral), in the gas"], "method": {"structure": "The lowest form found of the neutral, a singlet, from starts that the learned potential OrbMol-v2 proposed. It was relaxed in ωB97X-D3(BJ), in PySCF.", "cross_section": "The binary-encounter-Bethe (BEB) model of Kim and Rudd (Phys. Rev. A 50, 3954), a formula with no fitted constant, on the binding and kinetic energies of Hartree–Fock orbitals from PySCF 2.15.1. Those are in def2-TZVP. The level with the largest share (94%) of the orbital that ωB97X-D3(BJ)'s ion lacks is moved to ωB97M-V's vertical ionisation energy, as is any that lies above that, and the others keep Hartree–Fock's energies, which are often too deep. The rates depend strongly on those levels, so they're rougher than the peak. It's the total over all the ions that a collision gives, but leaves out excitation followed by autoionisation. Orbitals of like energies are listed together. Atoms beyond Ne have that basis uncontracted, and SBKJC core potentials, after Huo and Kim (Chem. Phys. Lett. 319, 576). Ionisation from those cores is left out.", "on_G₀W₀'s_levels": "The same sum, on ωB97X-D3(BJ)'s orbitals in that basis, with their binding energies from PySCF's G₀W₀ (density-fitted, by analytic continuation), and with no level moved. Each estimates a band of the photoelectron spectrum, without spin–orbit coupling, though beyond about 20 eV a real band often breaks up into satellites. Levels that DFT puts deeper than 40 eV only keep DFT's energies, and are marked so. A level's make-up is Löwdin's, in the free atoms' orbitals.", "dipole_and_polarisability": "ωB97M-V without its VV10 term, in PySCF, with all electrons in x2c-TZVPPall and diffuse functions. The polarisability is the electronic part alone, from the dipole in small static fields."}, "checks_against_measurements": ["On 1 measured peak cross section of a transition metal's compound, BEB on Hartree–Fock's levels is off by 0.30 Å² (2.0%), but that is too few to judge. BEB on G₀W₀'s levels is off by 9.7%.", "The rates, and the cross sections away from the peak, aren't checked.", "On 23 measured first photoelectron bands of transition metals' compounds (mostly closed shells), G₀W₀ is off by a mean of 0.25 eV (2.6%) and at most 0.7 eV, which passes the limit of 5% that was set beforehand. Their deeper levels aren't checked.", "On 16 measured polarisabilities (of hydrides, halides, three metallocenes and OsO4), ωB97M-V is off by a mean of 0.31 Å³ (3.6%), which passes the limit of 6% that was set beforehand, as do its trends. It had no case like this one, so this counts as unchecked."], "vertical_ionisation_energy_eV": {"ωB97M-V": 9.02, "PBE0-D3(BJ)": 8.86, "r²SCAN-D4": 8.72, "B2GP-PLYP-D3(BJ)": 8.98, "CCSD(T)": 9.05}, "Hartree–Fock_orbitals_[binding_eV,kinetic_eV,electrons]": [[9.7, 26.5, 4, "moved to the ionisation energy"], [9.9, 37.8, 2], [10.6, 26.7, 2], [13.7, 44.6, 4], [14.1, 93.3, 4], [14.6, 70.9, 4], [15.1, 66.0, 2], [15.7, 27.6, 2], [16.2, 27.3, 4], [17.0, 24.6, 4], [17.6, 23.6, 2], [21.0, 23.2, 2], [26.2, 15.2, 2], [26.7, 33.6, 4], [29.3, 24.6, 2], [74.7, 75.7, 6], [116.4, 50.7, 2], [306.5, 435.9, 6]], "BEB_cross_section_Å²": {"10 eV": 0.384, "12 eV": 1.58, "15 eV": 3.5, "20 eV": 7.65, "30 eV": 13.9, "50 eV": 19.0, "70 eV": 20.1, "100 eV": 19.5, "200 eV": 15.6, "500 eV": 9.24, "1000 eV": 5.63}, "its_peak": {"eV": 74, "Å²": 20.1}, "BEB_rate_coefficient_for_Maxwellian_electrons_m³_per_s": {"kT = 2 eV": {"value": 7.4e-16, "with_the_methods'_highest_and_lowest_ionisation_energies": [7.2e-16, 8.5e-16]}, "kT = 3 eV": {"value": 5.1e-15, "with_the_methods'_highest_and_lowest_ionisation_energies": [5e-15, 5.6e-15]}, "kT = 5 eV": {"value": 3e-14, "with_the_methods'_highest_and_lowest_ionisation_energies": [2.9e-14, 3.1e-14]}, "kT = 10 eV": {"value": 1.4e-13, "with_the_methods'_highest_and_lowest_ionisation_energies": [1.4e-13, 1.5e-13]}}, "on_G₀W₀'s_levels": {"G₀W₀_levels_[binding_eV,kinetic_eV,electrons,make-up]": [[9.1, 29.0, 4, "92% Cl 3p"], [9.4, 41.4, 2, "48% Cl 3p, 25% Ag 4d"], [10.1, 29.1, 2, "39% P 3p, 29% Cl 3p"], [11.9, 92.5, 4, "100% Ag 4d"], [12.0, 74.4, 4, "74% Ag 4d"], [13.2, 38.7, 4, "48% C 2p"], [13.3, 59.6, 2, "57% Ag 4d"], [14.8, 28.3, 2, "59% C 2p, 39% H 1s"], [15.3, 27.3, 4, "59% C 2p, 35% H 1s"], [16.0, 24.6, 4, "58% C 2p, 29% H 1s"], [16.4, 23.2, 2, "54% C 2p, 28% H 1s"], [19.0, 23.9, 2, "36% C 2p, 27% P 3s"], [22.1, 15.4, 2, "93% Cl 3s"], [23.6, 34.5, 4, "52% C 2s, 35% H 1s"], [25.5, 24.2, 2, "40% C 2s, 25% P 3s"], [65.3, 76.3, 6, "100% Ag 4p", "DFT's"], [103.1, 51.6, 2, "99% Ag 4s", "DFT's"], [280.5, 435.5, 6, "99% C 1s", "DFT's"]], "BEB_cross_section_Å²": {"10 eV": 0.387, "12 eV": 1.65, "15 eV": 4.2, "20 eV": 9.15, "30 eV": 16.2, "50 eV": 21.6, "70 eV": 22.6, "100 eV": 21.9, "200 eV": 17.4, "500 eV": 10.2, "1000 eV": 6.22}, "its_peak": {"eV": 72, "Å²": 22.7}, "BEB_rate_coefficient_for_Maxwellian_electrons_m³_per_s": {"kT = 2 eV": 8.3e-16, "kT = 3 eV": 5.9e-15, "kT = 5 eV": 3.5e-14, "kT = 10 eV": 1.7e-13}, "agreement": "Its first level, at 9.11 eV, is within 1% of ωB97M-V's vertical ionisation energy without its spin–orbit shift. Its peak is 13% above that on Hartree–Fock's levels, and its rate at kT = 3 eV is 16% above theirs."}, "in_ωB97M-V": {"dipole_moment_D": 10.19, "mean_polarisability_Å³": 16.2}, "atoms_in_ωB97X-D3(BJ)_Å": "Ag 0.000 0.000 0.000; Cl 0.587 -2.108 0.690; C 0.748 3.035 -1.560; P -0.579 2.131 -0.709; C -1.090 3.273 0.609; C -1.960 2.201 -1.888; H 0.413 4.036 -1.873; H 1.612 3.135 -0.886; H 1.069 2.465 -2.444; H -1.345 4.263 0.201; H -1.964 2.858 1.132; H -0.274 3.378 1.338; H -2.856 1.760 -1.427; H -2.177 3.238 -2.187; H -1.709 1.610 -2.780", "run_times": ["ωB97X-D3(BJ) relaxations of a neutral species, with its vibrations, and its single points in four functionals and with spin–orbit coupling, and its ions at that structure, its Hartree–Fock orbitals and its dipole in small fields, in PySCF (15 atoms): 711 s on 8 vCPUs (AMD EPYC).", "ωB97X-D3(BJ) single points of a neutral and its cation, with the neutral's Hartree–Fock orbitals and G0W0 levels, in PySCF (15 atoms): 115 s on 8 vCPUs (Intel Xeon)."]}